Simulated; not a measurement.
{"formula": "SrSe", "space_group": "Fm-3m", "property": "point defect", "of": {"defect": "interstitial Se"}, "method": {"name": "HSE06 supercell at one k-point, with the atoms held where r²SCAN+rVV10 left them after a search in PBEsol, and corrected for its size", "program": "VASP 6.6.1, with our DFT code for the band gap and the permittivities, and pydefect 0.10.1 for the correction"}, "notes": ["Charges from +2 to −2 were calculated, in a supercell of 54 atoms whose images lie 13.2 Å apart. There, at one mean-value k-point, away from Γ, VASP relaxed 13 defect structures with PBEsol, and then, with r²SCAN+rVV10, the best at each charge that the defect held. A relaxation stops, often at its first step in the second functional, once it is predicted to gain under 4 meV more in the first or 8 meV in the second, and that gain is counted. One that runs out of steps may have up to 50 meV left. The size correction (after Kumagai and Oba) uses a static permittivity of 10.2.", "VASP then ran HSE06 on six of the defect's structures and on the perfect cell, with the atoms held. Those are the states that were stable in r²SCAN or might become so, and the hybrid hasn't tested any other charge. The valence-band top is the perfect cell's highest level, moved by r²SCAN's step from its k-point to the true top, and the gap of 3.1 eV is HSE06's by our DFT code.", "Each charge's spin was chosen at a k-point that splits degenerate levels, and in PBEsol unless another came close there, so a higher one may be the true one. Only the nearest neighbours are listed, so longer bonds may be left out.", "The remaining notes are on the crystal's structure and ground state.", "The gap in r²SCAN+rVV10 is typically 20 to 30% too narrow, by our tests."], "caution": "Some of these results are doubtful; see the notes after them.", "values": {"host_band_gap_eV": 3.06, "stable_charges": [2, 1, 0, -2], "transition_levels": [{"charges": "+2/+1", "above_valence_band_eV": 0.24, "below_conduction_band_eV": 2.82}, {"charges": "+1/0", "above_valence_band_eV": 0.28, "below_conduction_band_eV": 2.79}, {"charges": "0/-2", "above_valence_band_eV": 3.02, "below_conduction_band_eV": 0.04}]}, "structure": {"cell": {"a": 6.243}, "sites": [["Sr", "4a", 0, 0, 0], ["Se", "4b", 0.5, 0.5, 0.5]], "relaxed_in": "r²SCAN+rVV10", "starting_structure": "a measured one from the Crystallography Open Database"}, "ground_state": {"method": "r²SCAN+rVV10", "program": "our DFT code", "energy_above_hull_meV_per_atom": 0, "magnetic_order": "none"}, "notes_on_the_results": {"notes": ["As the Fermi level rises through the gap, the defect's charge goes from +2 to +1, then 0, then −2. (+2/+1) lies 0.24 eV above the valence-band top and 2.82 eV below the conduction-band bottom. (+1/0) lies 0.28 eV above the valence-band top and 2.79 eV below the conduction-band bottom. (0/−2) lies 3.02 eV above the valence-band top and 0.04 eV below the conduction-band bottom. It takes more than one electron at once (negative U), and there the charge −1 lies 0.24 eV higher.", "Counting from the valence-band top, the study from r²SCAN+rVV10's energies, in the same gap, has (+2/+1) at 0.15 eV; (+1/0) at 0.36 eV; (0/−2) at 2.98 eV.", "At a charge of −2, it has 4 Sr at 2.78 Å and 4 Se at 3.12 to 3.17 Å. At a charge of 0, it has 2 Se at 2.52 to 2.69 Å and 2 Sr at 2.76 Å. At a charge of +1, with one unpaired electron and 45% of the atoms' spin on one Se, it has 2 Se at 2.47 to 2.64 Å and 2 Sr at 2.79 Å. At a charge of +2, it has 3 Se at 2.55 to 2.58 Å and 1 Sr at 2.80 Å, and one Sr atom has moved 0.8 Å away from it.", "That near the valence-band top, and at so high a charge, (+2/+1) may not lie in the gap at all, given the error of the correction for the cell's size. That near the conduction-band bottom, and at so high a charge, (0/−2) may not lie in the gap at all, given the error of the correction for the cell's size.", "The charge +1 is stable by only 0.02 eV, which is within this method's error, so it may not be stable at all. HSE06 often makes so wide a gap too narrow, by a few tenths of an eV or, in the widest, by over 2 eV, so levels may lie further from one edge or both than is given, and one just inside the true gap may be missed."], "on_the_method": {"known_error": "This sort of defect wasn't checked systematically, but donors' levels deeper than 0.1 eV were 0.3 eV from measured ones on average, and anion vacancies' 0.5 eV."}}, "run_times": {"this_property": ["Our DFT code, r²SCAN single point, 2 runs (2 atoms): 4 s (5×5×5 k-mesh) and 5 s (9×9×9 k-mesh) on 4 vCPUs (AMD EPYC).", "Our DFT code, r²SCAN single point with band energies, 2 runs (2 atoms, 5×5×5 k-mesh): 3 s (bands at 6 k-points) and 5 s (bands at 46 k-points) on 4 vCPUs (AMD EPYC).", "Our DFT code, HSE06 single point with band energies (2 atoms, 5×5×5 k-mesh, bands at 1 k-point): 9 s on 16 vCPUs (Intel Xeon).", "Our DFT code, r²SCAN single point with band energies (2 atoms, 7×7×7 k-mesh, bands at 4 k-points): 6 s on 4 vCPUs (Intel Xeon).", "Our DFT code, r²SCAN DFPT Γ-point phonons, permittivity and Born charges with their ground state (2 atoms, 5×5×5 k-mesh, further k-points of its own for the field's response): 25 s on 4 vCPUs (Intel Xeon).", "pydefect, finite-size charge corrections, 25 runs: 2 to 4 s each on 4 vCPUs (AMD EPYC), summing to 60 s.", "Its runs, timed or not, include those on the perfect crystal, and the semilocal search for the defect's structures."]}}